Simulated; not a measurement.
{"formula": "BaCdSb2", "space_group": "I4/mmm", "property": "Mössbauer parameters", "of": {"nucleus": "121Sb"}, "method": {"name": "r²SCAN+rVV10", "program": "dft", "known_error": "In our tests its isomer shifts missed 16 measured ones by 0.5 mm/s on average, and its quadrupole couplings missed 83 measured ones of various elements, three of them Sb's, by 10% in the median."}, "notes": ["The parameters are for atoms at rest. Velocities are for the γ ray of 37.13 keV. The coupling is eQVzz, for the ground level's tabulated quadrupole moment Q of −543 mb (Stone, IAEA, INDC(NDS)-0833, 2021). A site's number counts its element's sites in the structure's order.", "The isomer shift is against InSb, from the density at the nucleus by a straight line that is fitted to the measured shifts of 16 sites. In our tests that line put InSb itself at +0.47 mm/s, and not at zero. How well it ranks similar crystals hasn't been tested.", "Spin–orbit coupling is left out, which can move the gradients at and beside Sb. In our tests it moved some heavy elements' by next to nothing, and Bi's in Bi₂Se₃ by over half.", "The remaining notes are on the crystal's structure and ground state.", "A real form can lie above another if it is made at high pressure or temperature. DFT can also misrank two forms, as r²SCAN puts rutile above anatase, and hcp Co above bcc."], "caution": "The crystal's structure or ground state is in some doubt; see the notes after the results.", "structure": {"cell": {"a": 4.553, "c": 24.508}, "sites": [["Ba", "4e", 0, 0, 0.1122], ["Cd", "4d", 0, 0.5, 0.25], ["Sb", "4c", 0, 0.5, 0], ["Sb", "4e", 0, 0, 0.3251]], "relaxed_in": "r²SCAN+rVV10", "starting_structure": "a calculated one from the Materials Project"}, "values": {"sites": {"Sb1": {"isomer_shift_mm_per_s": -1.44, "quadrupole_coupling_mm_per_s": 23.96, "Vzz_1e21_V_per_m2": -54.6, "asymmetry": 0.21, "Vzz_axis": "along c"}, "Sb2": {"isomer_shift_mm_per_s": 0.29, "quadrupole_coupling_mm_per_s": -3.11, "Vzz_1e21_V_per_m2": 7.1, "asymmetry": 0, "Vzz_axis": "along c"}}, "mean_isomer_shift_mm_per_s": -0.58}, "ground_state": {"method": "r²SCAN+rVV10", "program": "dft", "energy_above_hull_meV_per_atom": 16, "magnetic_order": "none"}, "notes_on_the_results": {"notes": ["By Löwdin's projections, Sb1's valence shell holds 1.68 s and 3.39 p electrons, of which the p orbital along the axis of Vzz holds 1.48 electrons, and the two across it 0.96 each on average; Sb2's valence shell holds 1.67 s and 4.27 p electrons, of which the p orbital along the axis of Vzz holds 1.42 electrons, and the two across it 1.43 each on average. These counts move charge from anions to cations, so they compare only between sites with like neighbours, and to about 0.03 electron. In our tests such counts followed large changes of a gradient, but not always those of about 10%. In a few test crystals an s electron was worth about −19 mm/s of shift, and a p electron +1.", "The remaining notes are on the crystal's structure and ground state.", "The crystal lies 16 meV per atom above another structure of this formula, one from our own calculations in space group Imm2."]}, "run_times": {"this_property": ["r²SCAN+rVV10 single point with electric field gradients, 2 runs (8 atoms): 11 s (800 k-points) and 17 s (1,600 k-points) on 16 vCPUs (AMD EPYC).", "r²SCAN+rVV10 single point (8 atoms, 400 k-points): 40 s on 4 vCPUs (AMD EPYC).", "Together these used 10 vCPU-minutes."]}}